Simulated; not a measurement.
{"formula": "CsScSnF6", "space_group": "P3", "property": "spin–orbit splittings at the band edges", "method": {"name": "r²SCAN with spin–orbit coupling", "program": "dft", "known_error": "In our tests on 11 semiconductors with no atom heavier than tellurium, r²SCAN's split-off energies were typically 5% under the measured ones (in Carrier and Wei, arXiv:cond-mat/0403409), while its gaps are usually too narrow, and its spin splittings have had only one test against measurement (Sakano et al., arXiv:1205.3005)."}, "notes": ["The bands, and so the gap, were made self-consistent with spin–orbit coupling, with no atom moved.", "The remaining notes are on the crystal's structure and ground state.", "The gap of a halide in r²SCAN is typically 25 to 35% too narrow, by our tests."], "structure": {"cell": {"a": 5.971, "c": 5.796}, "sites": [["Cs", "1a", 0, 0, 0], ["Sc", "1b", "1/3", "2/3", 0.4314], ["Sn", "1c", "2/3", "1/3", 0.4813], ["F", "3d", -0.0115, 0.4587, 0.2391], ["F", "3d", 0.112, 0.7604, 0.6046]], "relaxed_in": "r²SCAN", "starting_structure": "a calculated one from the Alexandria database"}, "values": {"r²SCAN_gap_without_the_coupling_eV": 5.11, "r²SCAN_gap_with_the_coupling_eV": 5.08, "valence_top_at": "H", "conduction_bottom_at": "A", "valence_spin_splitting_meV": 4, "conduction_spin_splitting_meV": 0, "conduction_spin_splitting_coefficient_α_eV_Å": "under 0.05"}, "ground_state": {"method": "r²SCAN", "program": "dft", "energy_above_hull_meV_per_atom": 68, "magnetic_order": "none"}, "notes_on_the_results": {"notes": ["Without the coupling, neither edge is a threefold level that lies clear of the other bands, so no split-off energy is given.", "Spins at the valence edge: the band's two branches lie 4.3 meV apart. The edge is a valley away from the k-points at which time reversal makes them meet, so it has no linear coefficient.", "Spins at the conduction edge: the band's two branches lie within 1 meV of each other. Near A they have no splitting that is linear in k, or one with a coefficient under 0.05 eV Å. The fit gives about 0.017, which is too small to be resolved here."]}, "run_times": {"this_property": ["r²SCAN+SOC single point with band energies (9 atoms, 4×4×4 k-mesh, with a search for the band edges over many further k-points): 23 s on 16 vCPUs (Intel Xeon)."]}}